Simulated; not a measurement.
{"formula": "Cd3BeS4", "space_group": "I-42m", "property": "point defect", "of": {"defect": "interstitial Be"}, "method": {"name": "HSE06 supercell at one k-point, with the atoms held where r²SCAN left them after a search in PBEsol, and corrected for its size", "program": "VASP 6.6.1, with our DFT code for the band gap and the permittivities, and pydefect 0.10.1 for the correction"}, "notes": ["Charges from +2 to 0 were calculated, in a supercell of 48 atoms whose images lie 10.5 Å apart. There, at one mean-value k-point, away from Γ, VASP relaxed seven defect structures with PBEsol, and then, with r²SCAN, the best at each charge that the defect held. A relaxation stops, often at its first step in the second functional, once it is predicted to gain under 4 meV more in the first or 8 meV in the second, and that gain is counted. One that runs out of steps may have up to 50 meV left. The size correction (after Kumagai and Oba) uses a static permittivity of 8.9 to 9.2 by axis.", "Only its likeliest places were calculated, so a lower one may have been missed. Only the nearest neighbours are listed, so longer bonds may be left out.", "The remaining notes are on the crystal's structure and ground state.", "The gap in r²SCAN is typically 20 to 30% too narrow, by our tests."], "caution": "Some of these results are doubtful; see the notes after them.", "values": {"host_band_gap_eV": 2.71, "stable_charges": [2, 1, 0], "further_charges_may_be_stable": true, "transition_levels": [{"charges": "+2/+1", "above_valence_band_eV": 2.56, "below_conduction_band_eV": 0.14, "kind": "shallow donor"}, {"charges": "+1/0", "above_valence_band_eV": 2.67, "below_conduction_band_eV": 0.04, "kind": "shallow donor"}]}, "structure": {"cell": {"a": 5.634, "c": 11.119}, "sites": [["Cd", "2a", 0, 0, 0], ["Cd", "4d", 0, 0.5, 0.25], ["Be", "2b", 0, 0, 0.5], ["S", "8i", 0.2186, 0.2186, 0.3887]], "relaxed_in": "r²SCAN", "starting_structure": "a calculated one from the Alexandria database"}, "ground_state": {"method": "r²SCAN", "program": "our DFT code", "energy_above_hull_meV_per_atom": 32, "magnetic_order": "none"}, "notes_on_the_results": {"notes": ["VASP then ran HSE06 on four of the defect's structures and on the perfect cell, with the atoms held. Those are the states that were stable in r²SCAN or might become so, and the hybrid hasn't tested any other charge. The valence-band top is the perfect cell's highest level, moved by r²SCAN's step from its k-point to the true top, and the gap of 2.7 eV is HSE06's by our DFT code.", "As the Fermi level rises through the gap, the defect's charge goes from +2 to +1, then 0. (+2/+1) is shallow: no deeper state of its electron was found, and a hydrogen-like model with a calculated band mass of 0.21 free-electron masses binds it by roughly 0.14 eV. (+1/0) is shallow: no deeper state of its electron was found, and a hydrogen-like model with a calculated band mass of 0.21 free-electron masses binds it by roughly 0.035 eV. No negative state was found to be stable in the gap.", "Counting from the valence-band top, the study from r²SCAN's energies, in the same gap, has (+2/+1) shallow, about 0.14 eV from the conduction-band bottom by a hydrogen-like model; (+1/0) shallow, about 0.035 eV from the conduction-band bottom by a hydrogen-like model.", "At a charge of +2, it has 4 S at 2.17 Å.", "No run was made at a negative charge, since the search stops where PBEsol shows no level of the defect's own for more electrons, so such a state isn't ruled out.", "These further numbers aren't settled. Another state at a charge of +1 isn't counted, since some of the charge is in a band. If it is counted, then by HSE06's own states, at +2, +1 and 0, (+2/+1) lies 0.21 eV inside the conduction band. The energy of so spread an electron depends on the cell. At its one k-point, the perfect crystal's lowest empty level lies 0.92 eV above the conduction-band bottom, and the electron gains up to 0.12 eV by exchange with itself.", "A shallow level's depth isn't the hybrid's own, since the model takes its mass and permittivity from the study in r²SCAN. HSE06 often makes so wide a gap too narrow, by a few tenths of an eV or, in the widest, by over 2 eV, so levels may lie further from one edge or both than is given, and one just inside the true gap may be missed."], "on_the_method": {"known_error": "This sort of defect wasn't checked systematically, but donors' levels deeper than 0.1 eV were 0.3 eV from measured ones on average, and anion vacancies' 0.5 eV."}}, "run_times": {"this_property": ["Our DFT code, r²SCAN single point (8 atoms, 75 k-points): 5 s on 4 vCPUs (AMD EPYC 9R45).", "Our DFT code, HSE06 single point with band energies (8 atoms, 75 k-points, bands at 2 k-points): 43 s on 16 vCPUs (Intel Xeon).", "Our DFT code, r²SCAN single point with band energies (8 atoms, 5×5×5 k-mesh, bands at 4 k-points): 8 s on 4 vCPUs (Intel Xeon Platinum 8175M).", "Our DFT code, r²SCAN DFPT Γ-point phonons, permittivity and Born charges with their ground state (8 atoms, 5×5×5 k-mesh, further k-points of its own for the field's response): 28 s on 16 vCPUs (AMD EPYC).", "pydefect, finite-size charge corrections, 13 runs: 2 to 5 s each on 4 vCPUs, summing to 36 s.", "Its runs, timed or not, include those on the perfect crystal, and the semilocal search for the defect's structures."]}}